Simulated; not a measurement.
{"formula": "PrY3S6", "space_group": "P2_1/m", "property": "lattice thermal conductivity", "of": {"temperature_K": 600}, "method": {"name": "the phonons' Boltzmann equation with three-phonon, four-phonon and isotope scattering, and wave-like tunnelling between branches, on forces from r²SCAN", "program": "Our DFT code, phono3py 4.13 and FourPhonon 1.3, with our own scripts for the force constants", "known_error": "In our test of r²SCAN near 300 K on 44 crystals that are bonded in three dimensions, it lay typically 13% above single crystals' measured values and 50% above polycrystals', and one in ten was off by a factor of 2."}, "notes": ["The crystal is taken as perfectly ordered, and any mixing of its elements on one kind of site, as in a solid solution, would usually lower the conductivity, and greatly if their masses differ widely.", "The conductivity is a mean over directions, for the perfect lattice as it is at 0 K, whether or not that survives to this temperature.", "The force constants were fitted to the forces in 70 randomly displaced supercells, with Born charges found by perturbation theory in our DFT code with r²SCAN.", "The strongest bonds set the cubic forces' share, which says little of a loosely held atom.", "The carriers' medians are weighted by the heat that each mode carries, and that of the free path needn't be the product of the other two. These medians follow whichever modes still carry the heat, so more scattering can raise them.", "Branches are counted from the lowest at each wavevector.", "The phonons' mesh has 325 wavevectors, and a listed mode's share of the heat is that of all its equivalent wavevectors together. The modes nearest Γ also stand for the longer waves that the mesh misses, so their shares, and those of the lowest frequencies, depend on the mesh.", "Tunnelling between branches is in the conductivity, and is left out of the shares of the heat and of the medians.", "The 4f levels of Pr, which scatter phonons and hold heat in a real crystal, are left out.", "An element's sites are numbered in the order in which the structure lists them.", "Wavevectors q are in the reciprocal axes of the conventional cell.", "Our tests of these vibrations against measurement had no crystal with a partly filled 4f shell in the core.", "The remaining notes are on the crystal's structure and ground state.", "Pr is calculated as trivalent, with its 4f electrons held in the core, so their moment and levels are left out. Its PAW file is pslibrary's, regenerated with an added f projector that was set by agreement with VASP.", "The gap in r²SCAN is typically 20 to 30% too narrow, by our tests."], "values": {"conductivity_W_per_m_K": 1.8, "conductivity_by_axis_W_per_m_K": {"a": 1.4, "b": 2.4, "c": 1.7}, "principal_conductivities_W_per_m_K": [1.4, 1.8, 2.4], "isotopically_pure_conductivity_W_per_m_K": 1.8, "conductivity_in_100_nm_grains_W_per_m_K": 1.5, "conductivity_by_axis_within_one_100_nm_grain_W_per_m_K": {"a": 1.1, "b": 2.0, "c": 1.4}, "frequency_below_which_heat_is_carried_in_100_nm_grains_cm-1": {"50%": 60, "90%": 135}, "percent_of_heat_by_the_lowest_three_branches_in_100_nm_grains": 54, "lattice_thermal_diffusivity_mm2_per_s": 1.1, "isochoric_heat_capacity_MJ_per_m3_K": 1.7, "heat_carriers": {"median_free_path_nm": 16, "median_speed_km_per_s": 2.6, "median_lifetime_ps": 6.3, "percent_of_heat_capacity_that_carries_half_the_heat": 0.85}, "frequency_below_which_heat_is_carried_cm-1": {"50%": 50, "90%": 125}, "percent_of_heat_by_frequency_cm-1": {"0 to 20": 8, "20 to 40": 28, "40 to 60": 24, "60 to 80": 14, "80 to 100": 8, "100 to 120": 7, "120 to 140": 4, "140 to 160": 2, "160 to 180": 1, "over 180": 4}, "percent_of_heat_by_branch": {"1": 18, "2": 23, "3": 22, "4": 4, "5": 3, "6": 4, "7 to 60": 27}, "modes_that_carry_the_most_heat": [{"branch": 3, "at": "q = (0, 1/13, 0)", "equivalent_wavevectors": 2, "frequency_cm-1": 36, "speed_km_per_s": 5.5, "lifetime_ps": 19, "percent_of_heat": 4.0}, {"branch": 3, "at": "q = (0, 0, 1/5)", "equivalent_wavevectors": 2, "frequency_cm-1": 35, "speed_km_per_s": 5.6, "lifetime_ps": 20, "percent_of_heat": 3.7}, {"branch": 3, "at": "q = (1/5, 0, 0)", "equivalent_wavevectors": 2, "frequency_cm-1": 34, "speed_km_per_s": 5.2, "lifetime_ps": 14, "percent_of_heat": 2.5}, {"branch": 3, "at": "q = (0, 1/13, 1/5)", "equivalent_wavevectors": 4, "frequency_cm-1": 49, "speed_km_per_s": 5.2, "lifetime_ps": 8.1, "percent_of_heat": 2.4}, {"branch": 1, "at": "q = (0, 0, 1/5)", "equivalent_wavevectors": 2, "frequency_cm-1": 18, "speed_km_per_s": 3.0, "lifetime_ps": 40, "percent_of_heat": 2.2}, {"branch": 2, "at": "q = (0, 1/13, 1/5)", "equivalent_wavevectors": 4, "frequency_cm-1": 28, "speed_km_per_s": 3.0, "lifetime_ps": 20, "percent_of_heat": 2.1}, {"branch": 2, "at": "q = (1/5, 1/13, 0)", "equivalent_wavevectors": 4, "frequency_cm-1": 29, "speed_km_per_s": 3.1, "lifetime_ps": 18, "percent_of_heat": 2.0}, {"branch": 3, "at": "q = (1/5, 1/13, 0)", "equivalent_wavevectors": 4, "frequency_cm-1": 45, "speed_km_per_s": 4.7, "lifetime_ps": 7.8, "percent_of_heat": 1.9}], "heat_capacity_weighted_anharmonic_linewidth_percent_of_frequency": 3.4, "cubic_forces_at_classical_thermal_displacements_percent_of_harmonic": 24, "four_phonon_percent_of_heat_carrying_phonons_scattering": 8, "tunnelling_percent_of_conductivity": 17}, "structure": {"cell": {"a": 11.099, "b": 4.003, "c": 11.377, "beta": 108.72}, "sites": [["Pr", "2e", 0.0493, 0.25, 0.1947], ["Y", "2e", 0.1616, 0.25, 0.5867], ["Y", "2e", 0.441, 0.25, 0.3325], ["Y", "2e", 0.6803, 0.25, 0.0023], ["S", "2e", 0.118, 0.25, 0.963], ["S", "2e", 0.3951, 0.25, 0.5586], ["S", "2e", 0.4774, 0.25, 0.1114], ["S", "2e", 0.7349, 0.25, 0.7723], ["S", "2e", 0.8038, 0.25, 0.2515], ["S", "2e", 0.9181, 0.25, 0.5937]], "relaxed_in": "r²SCAN", "starting_structure": "a calculated one from the Materials Project"}, "ground_state": {"method": "r²SCAN", "program": "our DFT code", "energy_above_hull_meV_per_atom": 0, "magnetic_order_without_4f_moments": "none"}, "notes_on_the_results": {"notes": ["The direction of the lowest principal value lies 1° from a.", "The conductivity would be 7% higher without four-phonon scattering, and 1% lower in the relaxation-time approximation.", "Our own correction for the longest sound waves, which phono3py's mesh samples poorly, gives 12% of the conductivity.", "The grains' walls are taken to scatter every phonon. The conductivity in grains includes 0.31 W/(m K) of tunnelling, which was calculated again with the walls' scattering added to the modes' widths. The values by axis within one grain include tunnelling.", "Tunnelling isn't calculated again for the mean values without four-phonon scattering and with one isotope of each element, but is held at 0.31 W/(m K).", "By the fitted force constants, the lowest optical mode at Γ is 52 cm⁻¹, moving the atoms mostly along b, with 66% of its kinetic energy on Y (33% on Y1 and 20% on Y3) and 30% on S; and the lowest mode of the waves that double the cell, at q = (1/2, 0, 0), is 31 cm⁻¹, moving the atoms mostly along b, with 39% of its kinetic energy on Y (34% on Y1), 32% on Pr and 29% on S (11% on S5 and 10% on S6). Under 40 cm⁻¹ the fit can be off by tens of cm⁻¹, and can hide a weak instability. A mode can be low because its atoms are heavy, so these shares needn't show which atom is held most loosely.", "A separate calculation of its harmonic spectrum, by frozen waves, found no imaginary mode at its own wavevectors."]}, "run_times": {"this_property": ["Drawing of randomly displaced supercells: 2 s on 4 vCPUs (AMD EPYC).", "Our DFT code, r²SCAN single point, 74 runs: from 11 s (80 atoms, 4 k-points) to 50 s (100 atoms, 2×2×2 k-mesh) on 16 vCPUs (AMD EPYC), summing to 30 min.", "Our DFT code, r²SCAN DFPT permittivity and Born charges with their ground state (20 atoms, 48 k-points, 336-point k-mesh for the field's response in a reduced basis): 10 min on 16 vCPUs (AMD EPYC).", "phono3py and FourPhonon, phonon Boltzmann transport with three-phonon scattering and randomly sampled four-phonon processes, after a fit of force constants to given forces (20 atoms, 325 three-phonon q-points): 7.4 min on 16 vCPUs (AMD EPYC).", "Together these used 13 vCPU-hours."]}}